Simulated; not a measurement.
{"formula": "AlSb", "space_group": "F-43m", "property": "the elastic constants, and the bulk, shear and Young's moduli", "method": {"name": "small strains, starting from the crystal as relaxed in rVV10", "program": "VASP 6.6.1", "run_in": "rVV10", "as_run": ["VASP strained the relaxed crystal, in rVV10."], "in_general": "The cell is strained slightly along each independent direction, its atoms are relaxed, and the elastic constants are read from the stresses, in the ground state's own method and magnetic order. The moduli are Hill's means for a dense polycrystal at 0 K. They say how a perfect crystal gives at first, and nothing of when it yields or breaks. Our DFT code, VASP or ABINIT gives the forces and stresses, and our own scripts fit the constants to them. Outside our DFT code they also relax the atoms, and they correct VASP's stress for its cutoff."}, "notes": ["VASP strained the relaxed crystal, in rVV10."], "structure": {"cell": {"a": 6.25}, "sites": [["Al", "4a", 0, 0, 0], ["Sb", "4c", 0.25, 0.25, 0.25]], "relaxed_in": "rVV10", "starting_structure": "a measured one from the Crystallography Open Database"}, "values": {"bulk_modulus_in_GPa": 49, "shear_modulus_in_GPa": 28, "Young's_modulus_in_GPa": 71}, "notes_on_the_results": {"notes": ["Elastic constants in GPa (atoms relaxed under strains of about 1%): C₁₁ = 75.3, C₁₂ = 36.1, C₄₄ = 36.1.", "A polycrystal, by Hill's mean: bulk modulus 49.1 GPa, shear modulus 28.3 GPa, Young's modulus 71.2 GPa, Poisson's ratio 0.26."]}, "run_times": {"this_calculation": ["The learned potential PET-OMat, finite-difference Hessian to precondition DFT's relaxation, 2 runs (2 atoms): 12 s each on 4 vCPUs (AMD EPYC).", "VASP, rVV10 relaxation in a fixed cell for the elastic constants, 2 runs (2 atoms, 7×7×7 k-mesh, 2 steps): 34 to 78 s each on 16 vCPUs (AMD EPYC).", "Together these used 31 vCPU-minutes."]}}